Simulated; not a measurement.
{"formula": "La4Ni3Sb8", "space_group": "I-42m", "property": "plasma frequency and Fermi velocity", "method": {"name": "r²SCAN+rVV10", "program": "The DFT code and BoltzTraP2 26.3.1", "known_error": "In our tests on 28 metals, its plasma frequencies missed the measured ones by 13% in the median and were mostly too high, most of all in the magnets Fe and FeSn, at 1.7 and 2.6 times the measured."}, "notes": ["BoltzTraP2 interpolated the bands from 2310 irreducible k-points. The sums over the Fermi surface are at 300 K, without spin–orbit coupling. The plasma frequency is Drude's, unscreened. All electrons are taken to have one mean free path λ, which isn't calculated. Correlations that make electrons heavier are left out."], "structure": {"cell": {"a": 6.219, "c": 19.925}, "sites": [["La", "8i", 0.2491, 0.2491, 0.12], ["Ni", "2a", 0, 0, 0], ["Ni", "4c", 0, 0.5, 0], ["Sb", "4d", 0, 0.5, 0.25], ["Sb", "4e", 0, 0, 0.2497], ["Sb", "8i", 0.2447, 0.2447, 0.44]], "relaxed_in": "r²SCAN+rVV10", "starting_structure": "a calculated one, made by putting other elements into a structure from the Materials Project or the Crystallography Open Database and relaxing it with the learned potential PET-OMat"}, "values": {"plasma_frequency_eV": 2.98, "rms_fermi_velocity_1e5_m_per_s": 3.96, "resistivity_times_mean_free_path_1e-16_ohm_m2": 25.7, "lowest_plasma_frequency_eV": 1.19, "highest_plasma_frequency_eV": 3.55, "resistivity_times_mean_free_path_along_best_axis_1e-16_ohm_m2": 18.5, "resistivity_times_mean_free_path_along_worst_axis_1e-16_ohm_m2": 112}, "ground_state": {"method": "r²SCAN+rVV10", "program": "dft", "energy_above_hull_meV_per_atom": 15, "magnetic_order": "none"}, "notes_on_the_results": {"notes": ["The plasma frequency is 3.55 eV in the ab plane and 1.19 along c, with a root mean square of 2.98. On their own k-mesh, these sums have 0.56 states per eV and atom at the Fermi level.", "The resistivity times λ is 18.5 × 10⁻¹⁶ Ω m² in the ab plane and 112 along c, with a harmonic mean of 25.7."]}, "run_times": {"this_property": ["r²SCAN+rVV10 single point with band energies, 13 runs (15 atoms, 147 k-points): from 18 s (bands at 30 k-points) to 2.6 min (bands at 770 k-points) on 16 vCPUs (AMD EPYC), summing to 22 min.", "BoltzTraP2, band interpolation and Boltzmann transport, 6 runs (15 atoms): from 4 s (9 bands, 30 irreducible k-points) to 60 s (11 bands, 2,310 irreducible k-points) on 4 vCPUs (AMD EPYC), summing to 98 s.", "Together these used 5.9 vCPU-hours."]}}